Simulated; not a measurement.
{"formula": "Ba2Ag5Ga5", "space_group": "Amm2", "property": "Bader charges", "method": {"name": "r²SCAN, with Bader's analysis of the density", "program": "our DFT code", "known_error": "In our tests on over 100 crystals, our DFT code's and VASP's mean charges of an element differed by 0.01 e in the median, and by about 0.3 e at most, in perchlorates, where our DFT code's match a calculation with all the electrons."}, "notes": ["Sites are numbered by element in the order of the structure's list, and are given only where an element's atoms differ by 0.05 e or more.", "A Bader charge is not an oxidation state: in a salt it's usually smaller, and in an alloy it also counts how the atoms share the space.", "Our own script averages the atoms' charges, and gives any maximum of the density on a bond between two like atoms of a non-metal or metalloid to those atoms.", "Electrons between the atoms, as in an electride, count as an atom's unless the density has a maximum there."], "values": {"mean_charges_e": {"Ba": 1.26, "Ag": -0.48, "Ga": -0.02}, "charges_of_unlike_sites_e": {"Ga1": -0.22, "Ga2": 0.03}, "mean_basin_volumes_Å3": {"Ba": 28.2, "Ag": 23.1, "Ga": 18.5}}, "structure": {"cell": {"a": 5.535, "b": 10.887, "c": 8.775}, "sites": [["Ba", "2a", 0, 0, 0], ["Ba", "2b", 0.5, 0, 0.3541], ["Ag", "2a", 0, 0, 0.6065], ["Ag", "4d", 0, 0.1972, 0.3912], ["Ag", "4e", 0.5, 0.1889, 0.9467], ["Ga", "2b", 0.5, 0, 0.7527], ["Ga", "8f", 0.2503, 0.2064, 0.6663]], "relaxed_in": "r²SCAN", "starting_structure": "a calculated one, made by putting other elements into a structure from the Materials Project or the Crystallography Open Database and relaxing it with the learned potential PET-OMat"}, "ground_state": {"method": "r²SCAN", "program": "our DFT code", "energy_above_hull_meV_per_atom": 31, "magnetic_order": "none"}, "run_times": {"this_property": ["Our DFT code, r²SCAN single point with Bader charges (12 atoms, 360 k-points): 34 s on 16 vCPUs (AMD EPYC)."]}}